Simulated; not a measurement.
{"formula": "Cu4Au3Zn", "space_group": "Immm", "property": "relaxed structure and formation energy", "method": {"name": "r²SCAN", "program": "our DFT code", "known_error": "On alloys and other crystals with few anions or none in our tests, it missed measured formation enthalpies by 0.05 eV per atom and volumes by 1.5% on average. Its competing phases and elements may have used any of our builds. Put on one zero, their energies agreed within 0.13 meV per atom in nine of ten, but about one magnetic run in fifty ended in another state."}, "notes": ["A learned potential took the relaxation's first steps, and DFT finished it. No distortion of lower symmetry was looked for, except any that an order of spins or orbitals brings, so the crystal may be unstable against one.", "The values with spin–orbit coupling rest on a further run, with no atom moved. All the others leave it out. In our tests on six compounds, our DFT code and VASP differed by 0.01 eV per atom on average in the coupling's effect on the formation energy.", "The hull is built from a list of measured and predicted phases of these elements, in the same method. Most of those were relaxed by a learned potential and then loosely by DFT, which in a few left the potential's cell as it was.", "In our tests the cohesive energies of 22 transition metals missed by 0.4 eV per atom on average, and a compound carries its elements' errors in proportion.", "The states at the Fermi level are averaged over about 0.1 eV.", "A label such as Cu1 counts that element's sites, in the structure's order.", "The formation energy is relative to fcc Cu, fcc Au and hcp Zn.", "Our list of phases has no other structure of this formula, so none was compared."], "structure": {"cell": {"a": 3.63, "b": 3.928, "c": 15.777}, "sites": [["Cu", "4i", 0, 0, 0.2469], ["Cu", "4j", 0.5, 0, 0.1346], ["Au", "2a", 0, 0, 0], ["Au", "4j", 0.5, 0, 0.3681], ["Zn", "2c", 0.5, 0.5, 0]], "relaxed_in": "r²SCAN", "before_relaxation": {"source": "a calculated one from the Alexandria database", "space_group": "Immm", "cell": {"a": 3.675, "b": 3.961, "c": 16.082}, "sites": [["Cu", "4i", 0, 0, 0.2469], ["Cu", "4j", 0.5, 0, 0.1342], ["Au", "2a", 0, 0, 0], ["Au", "4j", 0.5, 0, 0.368], ["Zn", "2c", 0.5, 0.5, 0]]}}, "values": {"formation_energy_eV_per_atom": -0.094, "energy_above_hull_meV_per_atom": 3, "cohesive_energy_eV_per_atom": 3.51, "band_gap_eV": 0.0, "states_at_fermi_level_per_eV_per_atom": 0.28, "unenhanced_sommerfeld_coefficient_mJ_per_K2_per_mol_of_atoms": 0.66, "density_g_per_cm3": 13.44, "volume_Å3_per_atom": 14.06, "magnetic_order": "none", "formation_energy_with_spin_orbit_eV_per_atom": -0.106, "band_gap_with_spin_orbit_eV": 0.0, "states_at_fermi_level_with_spin_orbit_per_eV_per_atom": 0.28, "dimensions_of_bonding": 3, "is_polar": false, "nearest_neighbours_Å": {"Cu–Cu": 2.54, "Cu–Au": 2.64, "Au–Zn": 2.67}, "neighbours": {"Cu1": "8 Cu (2 at 2.54, 4 at 2.68 and 2 at 2.71 Å) and 4 Au (2 at 2.64 and 2 at 2.67 Å) [cuboctahedron]", "Cu2": "4 Cu (2 at 2.54 and 2 at 2.71 Å), 6 Au (4 at 2.67 and 2 at 2.79 Å) and 2 Zn at 2.89 Å [cuboctahedron]", "Au1": "4 Zn at 2.67 Å, 4 Cu at 2.79 Å and 4 Au at 2.86 Å [cuboctahedron]", "Au2": "8 Cu (2 at 2.64 and 6 at 2.67 Å), 2 Zn at 2.76 Å and 2 Au at 2.86 Å [cuboctahedron]", "Zn": "8 Au (4 at 2.67 and 4 at 2.76 Å) and 4 Cu at 2.89 Å [cuboctahedron]"}, "shortest_distances_of_other_pairs_Å": {"Zn–Zn": 3.63}, "lowest_mixture_of_other_formulas": [{"formula": "Cu3Au", "space_group": "Pm-3m", "share_of_atoms": 0.5, "formation_energy_eV_per_atom": -0.041, "structure_is_from": "the Materials Project"}, {"formula": "CuAu2Zn", "space_group": "Fm-3m", "share_of_atoms": 0.5, "formation_energy_eV_per_atom": -0.153, "structure_is_from": "the Materials Project"}], "energy_above_that_mixture_meV_per_atom": 3}, "notes_on_the_results": {"notes": ["The relaxed crystal is itself among the listed phases, one from Alexandria.", "No lower state came from starting with parallel spins."]}, "run_times": {"relaxation_and_ground_state": ["The learned potential PET-MAD, first guess at the structure, which DFT may not use (8 atoms): 14 s on 4 vCPUs (Intel Xeon).", "Our DFT code, r²SCAN single point, 5 runs (8 atoms): from 10 s (320 k-points, light settings) to 23 s (800 k-points) on 4 vCPUs (AMD EPYC), summing to 75 s.", "Our DFT code, r²SCAN relaxation, 2 runs (8 atoms): 17 s (320 k-points, 11 steps) and 19 s (800 k-points, 6 steps) on 16 vCPUs (AMD EPYC).", "Our DFT code, r²SCAN single point with band energies (8 atoms, 384 k-points, bands at 296 k-points): 14 s on 16 vCPUs (AMD EPYC).", "Our DFT code, r²SCAN single point with density of states (8 atoms, 243 k-points, 1,944-point k-mesh for the density of states): 11 s on 16 vCPUs (AMD EPYC).", "Our DFT code, r²SCAN+SOC single point with density of states (8 atoms, 243 k-points, 1,944-point k-mesh for the density of states): 36 s on 16 vCPUs (AMD EPYC).", "Together these used 32 vCPU-minutes."]}}